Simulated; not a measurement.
{"material": "amorphous SiO₂/largely crystalline HfO₂ with an oxide layer of Ag, at 10.9×10¹⁴ cations/cm²", "family": "thinner and thicker dipole layers between amorphous silica and largely crystalline hafnia", "design": {"dopant": "Ag", "codopant": null, "share": 50, "cations": 12}, "added_cations_1e14_per_cm2": {"Ag": 10.88}, "method": "Learned potentials made this structure. NEP89 quenched the two films, and PET-MAD relaxed them, and then, with every mass set to 25 u, melted the middle of the stack at 5000 K, held it at 3200 K for 4.5 ps, cooled it to 1400 K in 9 ps and then to 100 K, and relaxed it. r²SCAN at 500 eV (PAW, Γ point, dipole correction) then relaxed it for up to 12 steps, towards 0.12 eV/Å. Atoms tagged 0 stayed where the potentials put them, and those tagged 2 moved as one body. The undoped stacks' and crystalline oxides' values were calculated beforehand in the DFT code, with the same PAW files. A threshold shift is the vacuum step of a blank, which is the same stack with a layer of HfO₂, less this stack's. The blank's layer has as many cations as this one. What HSE06 adds to the blank is taken from a blank with eight. No cell was tested for whether bonds still join the silica to the hafnia.", "check_against_measurements": "At this dose the method failed its check. With La, Al and Y, mean shifts from the blank were 0.37 V off, where predicting no shift gives 0.29, though the three came out in the measured order. From the stack with no layer, which wasn't the check's zero, they were 0.20 V off. The measured values were interpolated or scaled from other doses, and the other elements and quantities are unchecked at this one. No measured shift was compared for Ag.", "limits": "There is no silicon channel, gate metal or fixed charge, and the layer was put at the interface by hand. The potentials have no explicit long-range electrostatics. PET-MAD's energies favour large dipoles more than r²SCAN's do, so it probably exaggerates differences between layers. The slab's free faces can set its gap. The melt's height is fixed by an assumed volume for each oxide, which the added thickness mostly repeats.", "note": "This is one small glass. Its step scatters from glass to glass by 0.6 to 1.2 V, depending on the layer, so only the mean of many is a prediction. A state's shares are as the DFT code divides it among the atoms, and another division would give other shares.", "zero_of_the_shifts": "The blank only adds HfO₂ to HfO₂, which should shift nothing, yet its vacuum step lies 0.41 ± 0.05 V from that of the stack with no layer, for an unknown cause. So the zero of these shifts is unsure by about that much, and those from the blank were mostly more negative than the measured ones.", "threshold_shift_of_all_cells_V": {"mean": -1.134, "standard_error": 0.082, "cells": 111, "mean_from_the_stack_with_no_layer": -0.73}, "r2SCAN": {"vacuum_step_hafnia_less_silica_eV": -0.065, "slab_gap_eV": 1.678, "highest_filled_state_shares": {"Si": 0.0, "O": 0.5, "Hf": 0.02, "Ag": 0.47}, "lowest_empty_state_shares": {"Si": 0.05, "O": 0.39, "Hf": 0.01, "Ag": 0.55}, "threshold_shift_V": -2.05, "largest_force_left_eV_per_angstrom": 0.117, "dopants": {"Ag": {"effective_coordination_number": 2.7, "oxygen_bond_angstrom": 2.273, "share_of_its_oxygens_on_Si": 0.5, "share_of_its_oxygens_on_Hf": 0.58}}, "Si_O_Si_bridges": 43, "oxygens_on_one_Si": 10, "O_O_bonds": 0}, "structure_from_the_learned_potentials": {"cell_angstrom": [10.5, 10.5, 30.0], "elements": "Si O Si O Si O Si Si O O O Si O Si O O O Si O O O O Si O Si O O O O Si O O O O O O Si Si Si Si Si O O O O O Si O O O O O O O O O Si O O O Si Si O O O Si O Si O O Si Si O O Hf Hf O O Hf O Hf O O O O Hf Hf O Hf O Hf O O Hf O O O O O Hf O Hf O O O O Hf O O O O Hf O O Hf O O Hf Hf O O Hf O Hf Hf O Hf O O O Hf O O O Hf O O O O O O Hf Hf O O O O Ag Ag Ag O Ag O Ag O Ag Ag Ag Ag Ag Ag Ag", "tags": "010100001111110111111101100110010010111010000111100000100001010011010010121221122121122112221112211121211111221211112211122212121221221222121222111111111111111111", "positions_angstrom": [[3.743, 9.258, 7.588], [5.711, 2.766, 11.195], [0.996, 9.025, 6.746], [7.255, 4.206, 12.652], [5.669, 6.847, 7.754], [3.729, 0.395, 7.802], [1.188, 6.043, 6.427], [9.689, 3.949, 6.196], [9.528, 8.331, 15.427], [3.102, 5.517, 14.494], [5.733, 4.984, 14.7], [8.712, 1.311, 9.705], [1.632, 7.562, 10.673], [1.506, 3.812, 11.197], [6.398, 7.084, 9.179], [9.669, 8.042, 12.903], [0.517, 6.303, 14.374], [6.4, 5.474, 13.303], [0.464, 4.539, 10.162], [8.87, 0.159, 10.778], [7.132, 9.044, 13.041], [3.613, 1.3, 11.005], [3.985, 4.706, 6.548], [7.629, 6.516, 13.775], [4.432, 5.604, 15.483], [5.349, 4.508, 5.623], [6.988, 3.467, 7.456], [8.411, 2.708, 10.617], [4.292, 4.733, 16.822], [10.188, 5.199, 8.861], [9.614, 4.097, 7.823], [1.153, 2.228, 11.272], [8.946, 6.193, 9.146], [3.477, 3.138, 6.787], [1.467, 4.511, 12.654], [4.702, 2.614, 8.869], [1.569, 5.046, 14.213], [1.633, 10.342, 14.428], [4.28, 2.659, 10.431], [4.295, 1.884, 7.484], [7.144, 3.582, 11.154], [2.595, 9.152, 6.439], [4.532, 5.652, 7.799], [8.241, 4.316, 5.49], [0.747, 9.041, 8.357], [3.107, 3.826, 10.65], [0.051, 7.879, 14.27], [7.893, 7.164, 11.277], [0.137, 0.332, 14.848], [8.18, 1.117, 6.452], [0.695, 7.567, 6.08], [9.844, 1.242, 8.462], [0.072, 10.287, 6.258], [0.232, 5.026, 5.61], [1.603, 10.221, 10.483], [2.716, 5.594, 6.023], [6.854, 4.629, 6.305], [5.634, 1.477, 6.672], [7.288, 1.22, 8.863], [5.349, 6.21, 12.368], [9.772, 1.103, 6.81], [8.068, 7.772, 12.759], [5.046, 8.304, 7.251], [3.22, 8.6, 8.981], [6.979, 4.834, 10.161], [7.564, 6.322, 9.982], [6.85, 6.189, 6.815], [1.717, 8.814, 9.684], [0.929, 5.877, 8.038], [10.278, 2.436, 6.012], [2.087, 0.892, 11.448], [7.044, 1.832, 7.367], [1.117, 1.169, 17.516], [2.898, 2.948, 22.497], [3.07, 9.96, 20.41], [1.649, 6.44, 24.083], [5.752, 4.695, 24.507], [0.724, 8.718, 17.347], [0.112, 1.548, 19.208], [0.502, 4.691, 24.51], [1.65, 2.942, 24.083], [4.123, 1.19, 20.905], [8.147, 2.942, 22.498], [8.974, 2.7, 18.743], [9.062, 4.668, 20.852], [9.561, 8.19, 22.979], [6.899, 2.943, 24.084], [5.233, 1.134, 16.794], [7.004, 1.276, 17.608], [0.505, 8.191, 24.504], [4.312, 8.194, 22.979], [5.426, 9.944, 22.694], [3.777, 4.579, 20.646], [4.935, 4.43, 18.757], [1.627, 0.896, 20.392], [0.504, 1.193, 24.506], [8.146, 6.446, 22.497], [9.275, 1.246, 20.899], [3.606, 2.771, 18.568], [9.68, 10.0, 16.651], [2.945, 4.696, 24.455], [0.212, 7.901, 19.064], [0.175, 6.439, 22.694], [4.625, 7.213, 15.743], [4.163, 8.243, 20.914], [6.463, 3.117, 18.487], [8.212, 9.91, 20.35], [9.467, 8.133, 20.849], [0.177, 2.943, 22.693], [2.896, 9.942, 22.496], [7.69, 9.761, 17.148], [9.562, 4.691, 22.98], [1.036, 3.286, 19.629], [4.371, 6.403, 18.895], [7.961, 6.498, 20.358], [2.085, 0.469, 12.988], [8.196, 1.196, 24.455], [1.648, 9.941, 24.08], [3.28, 1.066, 17.238], [1.445, 6.241, 19.046], [1.745, 8.402, 20.279], [9.562, 1.193, 22.98], [5.754, 1.193, 24.509], [6.898, 6.444, 24.082], [7.806, 3.15, 20.258], [2.946, 8.193, 24.454], [3.0, 6.624, 20.282], [2.946, 1.194, 24.448], [9.681, 10.024, 18.885], [8.193, 4.694, 24.452], [4.312, 4.694, 22.98], [9.062, 6.699, 18.676], [8.197, 8.193, 24.455], [8.146, 9.944, 22.498], [2.734, 2.717, 20.414], [5.425, 2.943, 22.695], [2.896, 6.443, 22.497], [5.754, 8.196, 24.506], [3.524, 10.055, 18.436], [0.173, 9.942, 22.694], [1.198, 3.967, 15.34], [4.314, 1.193, 22.978], [6.9, 9.943, 24.084], [5.425, 6.445, 22.692], [8.685, 1.4, 16.441], [6.611, 4.97, 20.078], [7.022, 8.275, 20.124], [9.506, 0.322, 12.865], [1.752, 4.809, 17.403], [9.6, 4.694, 18.127], [1.464, 8.708, 14.184], [2.966, 6.02, 9.534], [7.022, 0.822, 19.591], [10.088, 2.802, 15.891], [2.795, 0.166, 15.478], [2.762, 8.052, 16.733], [8.939, 5.379, 15.467], [5.156, 8.418, 13.832], [3.394, 7.06, 11.998], [6.385, 8.361, 16.32], [5.323, 8.602, 18.762], [6.658, 0.13, 11.576]]}, "structure_after_r2SCAN": {"cell_angstrom": [10.5, 10.5, 30.0], "elements": "Si O Si O Si O Si Si O O O Si O Si O O O Si O O O O Si O Si O O O O Si O O O O O O Si Si Si Si Si O O O O O Si O O O O O O O O O Si O O O Si Si O O O Si O Si O O Si Si O O Hf Hf O O Hf O Hf O O O O Hf Hf O Hf O Hf O O Hf O O O O O Hf O Hf O O O O Hf O O O O Hf O O Hf O O Hf Hf O O Hf O Hf Hf O Hf O O O Hf O O O Hf O O O O O O Hf Hf O O O O Ag Ag Ag O Ag O Ag O Ag Ag Ag Ag Ag Ag Ag", "tags": "010100001111110111111101100110010010111010000111100000100001010011010010121221122121122112221112211121211111221211112211122212121221221222121222111111111111111111", "positions_angstrom": [[3.743, 9.258, 7.588], [5.714, 2.739, 11.187], [0.996, 9.025, 6.746], [7.29, 4.189, 12.604], [5.669, 6.847, 7.754], [3.729, 0.395, 7.802], [1.188, 6.043, 6.427], [9.689, 3.949, 6.196], [9.593, 8.154, 15.249], [3.148, 5.253, 14.397], [5.777, 4.834, 14.689], [8.708, 1.298, 9.702], [1.62, 7.468, 10.616], [1.495, 3.729, 11.135], [6.398, 7.084, 9.179], [9.698, 7.856, 12.761], [0.63, 6.168, 14.278], [6.429, 5.409, 13.321], [0.464, 4.498, 10.128], [8.85, 0.123, 10.747], [7.2, 9.001, 13.064], [3.62, 1.249, 10.954], [3.985, 4.706, 6.548], [7.604, 6.484, 13.795], [4.426, 5.363, 15.441], [5.349, 4.508, 5.623], [6.988, 3.467, 7.456], [8.42, 2.695, 10.597], [4.262, 4.422, 16.731], [10.188, 5.199, 8.861], [9.614, 4.097, 7.823], [1.149, 2.147, 11.152], [8.946, 6.193, 9.146], [3.477, 3.138, 6.787], [1.451, 4.371, 12.595], [4.702, 2.614, 8.869], [1.584, 4.856, 14.16], [1.608, 10.195, 14.3], [4.287, 2.624, 10.429], [4.295, 1.884, 7.484], [7.144, 3.562, 11.124], [2.595, 9.152, 6.439], [4.532, 5.652, 7.799], [8.241, 4.316, 5.49], [0.747, 9.041, 8.357], [3.098, 3.779, 10.609], [0.121, 7.693, 14.094], [7.811, 7.099, 11.287], [0.1, 0.126, 14.713], [8.18, 1.117, 6.452], [0.695, 7.567, 6.08], [9.844, 1.242, 8.462], [0.072, 10.287, 6.258], [0.232, 5.026, 5.61], [1.6, 10.135, 10.504], [2.716, 5.594, 6.023], [6.854, 4.629, 6.305], [5.634, 1.477, 6.672], [7.288, 1.22, 8.863], [5.326, 6.122, 12.405], [9.772, 1.103, 6.81], [8.076, 7.692, 12.762], [5.046, 8.304, 7.251], [3.22, 8.6, 8.981], [6.965, 4.793, 10.1], [7.55, 6.287, 9.972], [6.85, 6.189, 6.815], [1.713, 8.754, 9.676], [0.929, 5.877, 8.038], [10.278, 2.436, 6.012], [2.096, 0.841, 11.407], [7.044, 1.832, 7.367], [0.709, 0.64, 17.435], [2.595, 2.534, 22.424], [2.828, 9.56, 20.33], [1.346, 6.026, 24.01], [5.449, 4.281, 24.434], [0.586, 8.305, 17.296], [-0.168, 1.122, 19.176], [0.199, 4.277, 24.437], [1.346, 2.528, 24.01], [3.855, 0.796, 20.824], [7.844, 2.528, 22.424], [8.647, 2.238, 18.673], [8.797, 4.26, 20.754], [9.258, 7.776, 22.906], [6.596, 2.529, 24.011], [5.127, 0.797, 16.724], [6.948, 0.962, 17.505], [0.202, 7.777, 24.43], [4.008, 7.78, 22.906], [5.123, 9.53, 22.621], [3.508, 4.17, 20.58], [4.693, 4.055, 18.705], [1.377, 0.487, 20.312], [0.201, 0.779, 24.433], [7.843, 6.032, 22.424], [8.961, 0.84, 20.826], [3.332, 2.416, 18.469], [9.697, 9.816, 16.56], [2.642, 4.282, 24.382], [-0.047, 7.546, 19.005], [-0.128, 6.025, 22.621], [4.544, 6.975, 15.738], [3.885, 7.833, 20.836], [6.173, 2.671, 18.542], [7.954, 9.48, 20.279], [9.202, 7.699, 20.775], [-0.126, 2.529, 22.62], [2.593, 9.528, 22.422], [7.669, 9.473, 16.956], [9.259, 4.277, 22.907], [0.75, 2.864, 19.57], [4.038, 6.005, 18.824], [7.699, 6.099, 20.289], [2.113, 0.465, 12.956], [7.893, 0.782, 24.382], [1.345, 9.527, 24.007], [3.24, 0.735, 17.193], [1.139, 5.827, 19.01], [1.481, 8.012, 20.201], [9.259, 0.779, 22.906], [5.451, 0.779, 24.436], [6.595, 6.03, 24.009], [7.538, 2.771, 20.211], [2.643, 7.779, 24.381], [2.703, 6.223, 20.234], [2.643, 0.781, 24.375], [9.476, 9.578, 18.862], [7.89, 4.28, 24.379], [4.008, 4.28, 22.907], [8.799, 6.286, 18.574], [7.894, 7.779, 24.382], [7.843, 9.53, 22.425], [2.464, 2.317, 20.339], [5.122, 2.529, 22.622], [2.594, 6.029, 22.424], [5.452, 7.782, 24.433], [3.345, 9.707, 18.372], [-0.13, 9.528, 22.62], [1.185, 3.758, 15.242], [4.011, 0.779, 22.905], [6.597, 9.529, 24.011], [5.122, 6.031, 22.619], [8.599, 1.145, 16.306], [6.337, 4.624, 19.994], [6.751, 7.846, 20.066], [9.457, 0.203, 12.818], [1.64, 4.724, 17.205], [9.67, 4.2, 18.112], [1.495, 8.582, 13.947], [2.999, 5.981, 9.562], [6.779, 0.258, 19.378], [10.021, 2.596, 15.802], [2.706, -0.049, 15.424], [2.603, 7.666, 16.71], [8.663, 6.382, 16.333], [5.164, 8.261, 13.769], [3.334, 6.926, 12.069], [6.294, 8.123, 16.27], [5.077, 8.095, 18.651], [6.664, 0.082, 11.628]]}, "run_times": ["melt and quench of 2 cells with the learned potential PET-MAD, 64 runs (162 atoms): 2,714 to 6,648 s each on 4 vCPUs (AMD EPYC, Intel Xeon).", "r²SCAN relaxation, 126 runs (162 atoms): 126 to 1,139 s each on 16 vCPUs (AMD EPYC, Intel Xeon).", "HSE06 single point, 3 runs (162 atoms): 479 to 527 s each on 16 vCPUs (AMD EPYC)."]}